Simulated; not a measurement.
{"formula": "Sc2TiNi2", "space_group": "Immm", "property": "electric field gradients and quadrupole couplings", "method": {"name": "r²SCAN", "program": "our DFT code", "known_error": "In our tests on 74 crystals, 83 quadrupole couplings of various elements lay typically 10% from the measured ones, and within 25% four times in five, though small ones can be far off."}, "notes": ["The gradients are for atoms at rest. Vzz is the tensor's principal value of largest size. A coupling is the size of eQVzz/h, for the isotope's tabulated quadrupole moment Q (Stone, IAEA, INDC(NDS)-0833, 2021).", "The gradient at Ni is less sure than the known error says. In our repeats of gradients over 0.3 × 10²¹ V/m² that passed our other checks, our DFT code's and VASP's sizes differed by over a quarter at 17 of 48 sites of Ni and 12 of 44 of Ir, against 4% of all others."], "caution": "Some of these results are doubtful; see the notes after them.", "values": {"sites": {"Sc": {"Vzz_1e21_V_per_m2": -1.71, "asymmetry": 0.24, "Vzz_axis": "along c", "isotope": "45Sc", "quadrupole_coupling_size_MHz": 9.08, "highest_NQR_line_MHz": 1.94}, "Ti": {"Vzz_1e21_V_per_m2": 7.39, "asymmetry": 0.54, "isotope": "49Ti", "quadrupole_coupling_size_MHz": 44.1, "highest_NQR_line_MHz": 9.17}, "Ni": {"Vzz_1e21_V_per_m2": 0.49, "asymmetry": 0.95, "isotope": "61Ni", "quadrupole_coupling_size_MHz": 1.91, "highest_NQR_line_MHz": 1.09}}}, "structure": {"cell": {"a": 3.978, "b": 5.234, "c": 8.048}, "sites": [["Sc", "4i", 0, 0, 0.2953], ["Ti", "2b", 0, 0.5, 0.5], ["Ni", "4g", 0, 0.2732, 0]], "relaxed_in": "r²SCAN", "starting_structure": "a calculated one from the Alexandria database"}, "ground_state": {"method": "r²SCAN", "program": "our DFT code", "energy_above_hull_meV_per_atom": 88, "magnetic_order": "none"}, "notes_on_the_results": {"notes": ["At Ti and Ni, a coarser mesh of k-points may change the gradient by up to a quarter, or by 0.04 × 10²¹ V/m² where it is small.", "Where the asymmetry is near 1, Vzz's sign and axis say little."]}, "run_times": {"this_property": ["Our DFT code, r²SCAN single point with electric field gradients (5 atoms, 5,400 k-points): 19 s on 16 vCPUs (Intel Xeon).", "Our DFT code, r²SCAN single point with electric field gradients (5 atoms, 2,304 k-points): 43 s on 4 vCPUs (Intel Xeon).", "Together these used 7.9 vCPU-minutes."]}}